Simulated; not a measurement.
{"formula": "MgMnSnF6", "space_group": "P312", "property": "Bader charges", "method": {"name": "r²SCAN+U (U = 1.7 eV on Mn), with Bader's analysis of the density", "program": "our DFT code", "known_error": "In our tests on over 100 crystals, our DFT code's and VASP's mean charges of an element differed by 0.01 e in the median, and by about 0.3 e at most, in perchlorates, where our DFT code's match a calculation with all the electrons."}, "notes": ["A Bader charge is not an oxidation state: in a salt it's usually smaller, and in an alloy it also counts how the atoms share the space.", "Our own script averages the atoms' charges, and gives any maximum of the density on a bond between two like atoms of a non-metal or metalloid to those atoms.", "The values leave out spin–orbit coupling.", "The remaining notes are on the crystal's structure and ground state.", "In our tests on five chlorides and bromides, the gap in r²SCAN with a U was up to 1.5 eV too narrow. We have tested no fluoride, whose gap may be several eV too narrow.", "r²SCAN+U can choose the wrong magnetic order, or give one to a crystal that really has none."], "caution": "The crystal's structure or ground state is in some doubt; see the notes after the results.", "structure": {"cell": {"a": 5.43, "c": 5.032}, "sites": [["Mg", "1a", 0, 0, 0], ["Mn", "1c", "1/3", "2/3", 0], ["Sn", "1f", "2/3", "1/3", 0.5], ["F", "6l", 0.0189, 0.3161, 0.7831]], "relaxed_in": "r²SCAN+U (U = 1.7 eV on Mn)", "starting_structure": "a calculated one from the Alexandria database"}, "values": {"mean_charges_e": {"Mg": 1.79, "Mn": 1.64, "Sn": 1.7, "F": -0.86}, "mean_basin_volumes_Å3": {"Mg": 4.5, "Mn": 10.1, "Sn": 20.2, "F": 15.6}}, "ground_state": {"method": "r²SCAN+U", "program": "our DFT code", "energy_above_hull_meV_per_atom": 69, "magnetic_order": "ferromagnetic", "kind_of_order_is_decided_in_this_method": false}, "notes_on_the_results": {"notes": ["The remaining notes are on the crystal's structure and ground state.", "The magnetic order is undecided, since the lowest states are too close to rank with confidence.", "The gap depends on the order: in r²SCAN+U and on the same k-points, another state, with opposed spins and no net moment, has a gap that is 0.28 eV wider."]}, "run_times": {"this_property": ["Our DFT code, r²SCAN+U single point with Bader charges (9 atoms, 392 k-points, spin-polarised): 42 s on 4 vCPUs (AMD EPYC)."]}}